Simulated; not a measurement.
{"formula": "Sr5Au2O8", "space_group": "I4/mmm", "property": "large polarons", "method": {"name": "r²SCAN, by Fröhlich's model and Feynman's solution of it, from the band masses, the Born charges and the vibrations at Γ", "program": "dft", "known_error": "In our tests on six simple semiconductors and halides, the electrons' coupling lay within 20% of the value that follows from measurements in five (listed by Devreese, arXiv:cond-mat/0004497) and was half of it in CuCl (whose measured phonon we took from memory), and holes, edges of d or f bands and compounds of Pb, Bi or Po weren't tested."}, "notes": ["Spin–orbit coupling is left out. Where an edge is made of the levels of Au, other than s levels, it can change that carrier's mass severalfold, and the other values change with the mass.", "Masses are in electron masses, at the polar phonons' energy from each band edge, and α is the Fröhlich coupling. The model leaves out short-range forces, which can trap a carrier whatever its α.", "Here k is in the reciprocal vectors of the cell that is given.", "The remaining notes are on the crystal's structure and ground state.", "In our tests on compounds of Rh, Ir, Pd, Pt or Au with oxygen or a halogen, the gap in r²SCAN was typically 30 to 50% narrower than HSE06's, which may itself be too wide."], "structure": {"cell": {"a": 8.315, "c": 6.526}, "sites": [["Sr", "2a", 0, 0, 0], ["Sr", "8h", 0.2774, 0.2774, 0], ["Au", "4d", 0, 0.5, 0.25], ["O", "16n", 0, 0.2565, 0.2385]], "relaxed_in": "r²SCAN", "starting_structure": "a calculated one from the Materials Project"}, "values": {"electron_frohlich_coupling": 2.36, "electron_polaron_binding_meV": 106, "electron_polaron_mass_m_e": 0.99, "hole_frohlich_coupling": 3.77, "hole_polaron_binding_meV": 174, "hole_polaron_mass_m_e": 4.0, "mean_longitudinal_polar_phonon_meV": 44}, "ground_state": {"method": "r²SCAN", "program": "dft", "energy_above_hull_meV_per_atom": 0, "magnetic_order": "none"}, "notes_on_the_results": {"notes": ["ε∞ is 4.27 and ε₀ is 13.2, and 1/ε∞ − 1/ε₀, as a mean over directions, is 0.159. The longitudinal polar modes that screen most lie between 20 and 76 meV. One mean stands for them only roughly.", "Electrons, at the zone-boundary point k = (1, 0, 0): the conductivity mass is 0.57, and α uses ⟨√m⟩² = 0.65. Summed over the polar modes, α is 2.36, and with a mean phonon of 44 meV the length √(ħ/2mω) is 11.6 Å. The polaron is bound by 106 meV, and its mass is 0.99. With the band's anisotropy, the coupling is taken to add to the polaron's mass as α = 2.67 would in a round band. By direction and band, the masses run from about 0.42 to 2.1 or more, so one mass stands for them only roughly.", "Holes, at the zone-boundary point k = (1, 0, 0): the conductivity mass is 1.6, and α uses ⟨√m⟩² = 1.7. Summed over the polar modes, α is 3.77, and with a mean phonon of 44 meV the length √(ħ/2mω) is 7.2 Å. The polaron is bound by 174 meV, and its mass is 4.0."]}, "run_times": {"this_property": ["r²SCAN DFPT Γ-point phonons, permittivity and Born charges with their ground state (15 atoms, 4×4×4 k-mesh, further k-points of its own for the field's response): 40 s on 16 vCPUs (AMD EPYC).", "r²SCAN single point with band energies (15 atoms, 45 k-points, bands at 49 k-points): 21 s on 4 vCPUs (AMD EPYC).", "Together these used 12 vCPU-minutes."]}}